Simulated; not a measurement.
{"conductor": "RuAl (CsCl type)", "boundary": "Σ7 (321)[-111] symmetric tilt boundary", "disorientation_deg": 38.2, "series": ["The resistance of grain boundaries in RuAl (CsCl type): symmetric tilt about [-111]", "The resistance of grain boundaries in RuAl (CsCl type): symmetric tilt about [11-2]", "The resistance of the Σ7 (321)[-111] symmetric tilt boundary in cubic conductors"], "method": "Landauer transmission at zero bias between two semi-infinite perfect crystals, from plane-wave PAW DFT in our DFT code, in r²SCAN, PBEsol and LAK (the meta-GGA of Lebeda, Aschebrock and Kümmel), all on one structure. The junction's potential comes from a slab of 122 atoms, with about 15 Å or more of each crystal, k-points that span 38 Å or more, a Gaussian smearing of 0.1 eV and no search for lower electronic states. The program then solved that slab again with Fermi–Dirac occupations at 300 K, on k-points that it chose for an error of 1% in the resistance (192 inequivalent ones in r²SCAN, where the table of runs counts the first run's). Each crystal's potential comes from a bulk run of its own. The plane waves fade out smoothly around 450 eV in r²SCAN, 360 eV in PBEsol and 570 eV in LAK. The conductance per area, G, is averaged over the electrons' energies at 300 K, with the atoms at rest, and is summed over 489 inequivalent k-points in r²SCAN, which the program refined. With G₁ and G₂ the perfect crystals' ballistic conductances, the specific resistance is 1/G − (1/G₁ + 1/G₂)/2, a formula that takes the arriving electrons' directions to be randomised. 1 fΩ m² is 10⁻¹⁵ Ω m².", "structure_found_by": "The clean boundary is flat, ordered and at 0 K. 764 trials on interatomic potentials, ranked by the learned potential PET-MAD, proposed its forms, at the crystal's own composition. r²SCAN relaxed the best in a periodic bicrystal, whose boundaries are about 12 Å apart, and this is the lowest that ended soundly, or the simplest that ties with it. It was then set between two perfect crystals at r²SCAN's lattice, which were held at the offset of that bicrystal's grains, and r²SCAN relaxed the 19 Å between them again, in a slab with about 7 Å or more of each.", "tests": "On 15 ordered grain boundaries in 11 conductors, 25 Å of each crystal in the slab changed the resistance by at most 0.5%. Relaxing a region about 10 Å thicker around each of those boundaries changed its resistance by at most 2%. As a second code, SIESTA with TBtrans repeated 200 of our smaller ordered boundaries in PBEsol, on the same structures and by the same formula. Of those, 95 had a guest, and 183 were drawn at random. It gave no result on 2 more. Our DFT code's whole resistance differed from SIESTA's by a median 1.3%, and by at most 20%.", "lab_check": "We found no usable measurement of the resistance of a boundary or fault in such a compound. On elemental metals' clean boundaries this method missed its lab check, as in earlier studies, since real polycrystals resisted up to several times as much.", "results": {"r²SCAN": {"specific_resistance_fOhm_m2": 1.12, "conductance_per_fOhm_m2": 0.5407, "perfect_crystal's_ballistic_conductance_per_fOhm_m2": 1.37, "percent_of_channels_reflected": 60.5, "program's_estimate_of_the_k_sum's_error_in_the_conductance_percent": 0.8}, "PBEsol": {"specific_resistance_fOhm_m2": 1.07, "conductance_per_fOhm_m2": 0.5563, "perfect_crystal's_ballistic_conductance_per_fOhm_m2": 1.37, "percent_of_channels_reflected": 59.4, "program's_estimate_of_the_k_sum's_error_in_the_conductance_percent": 0.8}, "LAK": {"specific_resistance_fOhm_m2": 1.18, "conductance_per_fOhm_m2": 0.5218, "perfect_crystal's_ballistic_conductance_per_fOhm_m2": 1.36, "percent_of_channels_reflected": 61.7, "program's_estimate_of_the_k_sum's_error_in_the_conductance_percent": 0.8}}, "range_across_methods_as_percent_of_their_mean": 10.3, "resistivity_that_one_such_boundary_across_a_line_every_10_nm_would_add_uOhm_cm": {"r²SCAN": 11.2, "PBEsol": 10.7, "LAK": 11.8}, "copper_calculated_likewise": {"boundary": "Σ5 (210)[001] symmetric tilt boundary", "specific_resistance_fOhm_m2": {"r²SCAN": 0.142, "PBEsol": 0.14, "LAK": 0.146}, "this_boundary's_over_that": {"r²SCAN": 7.9, "PBEsol": 7.6, "LAK": 8.1}}, "the_boundary": {"about": "In r²SCAN, for the clean boundary in the periodic bicrystal. A bond joins unlike atoms within 3.23 Å. An atom is disturbed if its neighbours lie, as a root mean square, over a tenth of the shortest bond from their places in either grain.", "lattice_constants_A": [2.983, 2.983, 2.983], "energy_J_m2": 1.542, "excess_volume_A3_per_A2": 0.24, "repeat's_area_A2": 33.3, "the_boundary's_plane_is": "no mirror or glide plane", "disturbed_atoms_per_nm2": 36.0, "net_bonds_missing_per_nm2": 9.0, "shortest_distances_A": {"bicrystal": {"Al–Al": 2.7, "Al–Ru": 2.43, "Ru–Ru": 2.59}, "bulk": {"Al–Al": 2.98, "Al–Ru": 2.58, "Ru–Ru": 2.98}}}, "its_electrons": {"method": "r²SCAN", "percent_reflected_at_0.15_eV_below_the_Fermi_level_at_it_and_0.15_eV_above": [58, 61, 63], "least_and_most_Bader_charge_e": {"between_the_crystals": {"Al": [1.9, 2.12], "Ru": [-2.34, -1.62]}, "in_the_lower_crystal": {"Al": 2.12, "Ru": -2.12}}}, "structure": {"repeat_in_the_plane_A": [[5.1668, 0.0, 0.0], [1.7223, 6.4441, 0.0]], "lower_crystal": {"fills_the_heights_below_A": 3.224, "vectors_A": [[-5.1668, 0.0, 0.0], [-1.7223, -6.4441, 0.0], [1.7223, 2.3015, 0.7972]], "atoms_A": [["Ru", 3.482, 5.897, 3.622], ["Al", 4.343, 6.357, 6.014]]}, "atoms_between_A": [["Al", 6.061, 5.898, 3.621], ["Ru", 3.482, 5.898, 3.621], ["Al", 0.909, 1.76, 4.431], ["Ru", 3.489, 1.756, 4.426], ["Al", 2.607, 4.048, 5.209], ["Ru", 5.194, 4.056, 5.211], ["Al", 4.34, 6.365, 6.012], ["Ru", 1.757, 6.362, 6.004], ["Ru", 1.764, 2.217, 6.841], ["Al", 4.358, 2.216, 6.834], ["Al", 6.053, 4.519, 7.583], ["Ru", 3.47, 4.506, 7.586], ["Al", 0.897, 0.357, 8.399], ["Ru", 3.488, 0.377, 8.395], ["Al", 2.701, 2.7, 9.247], ["Ru", 5.274, 2.683, 9.259], ["Al", 4.274, 4.945, 9.904], ["Ru", 1.709, 4.943, 9.988], ["Al", 4.408, 0.893, 10.718], ["Ru", 1.855, 0.901, 10.788], ["Al", 0.898, 3.055, 11.841], ["Ru", 3.478, 3.094, 12.0], ["Al", 2.691, 5.49, 12.13], ["Ru", 5.238, 5.441, 12.189], ["Ru", 1.724, 1.062, 13.403], ["Al", 4.277, 1.1, 13.491], ["Ru", 1.565, 5.152, 14.269], ["Al", 4.115, 5.149, 14.382], ["Ru", 5.227, 2.891, 14.908], ["Al", 2.635, 2.864, 14.964], ["Ru", 3.417, 0.561, 15.821], ["Al", 0.82, 0.56, 15.84], ["Ru", 3.371, 4.679, 16.652], ["Al", 5.951, 4.694, 16.671], ["Al", 4.291, 2.398, 17.371], ["Ru", 1.692, 2.398, 17.384], ["Al", 2.535, 0.103, 18.21], ["Ru", 5.117, 0.098, 18.224], ["Al", 2.515, 4.226, 19.028], ["Ru", 5.1, 4.233, 19.02], ["Al", 0.827, 1.939, 19.791], ["Ru", 3.406, 1.936, 19.796], ["Al", 5.979, 6.076, 20.606], ["Ru", 3.397, 6.077, 20.604], ["Al", 4.257, 3.772, 21.405], ["Ru", 1.677, 3.769, 21.407]], "upper_crystal": {"fills_the_heights_above_A": 21.799, "vectors_A": [[5.1668, 0.0, 0.0], [1.7223, 6.4441, 0.0], [-1.7223, -2.3015, 0.7972]], "atoms_A": [["Ru", 3.407, 0.547, 15.819], ["Al", 2.546, 0.087, 18.211]]}}, "run_times": ["r²SCAN relaxation between two leads, in our DFT code (82 atoms): 14 s on one H200.", "r²SCAN transmission in our DFT code (122 atoms): 219 s on one H200.", "PBEsol transmission in our DFT code (122 atoms): 155 s on one H200.", "LAK transmission in our DFT code (122 atoms): 324 s on one H200."]}